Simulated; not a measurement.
{"material": "amorphous LaScO₃ on GaN", "family": "amorphous insulators on GaN and silicon carbide", "design": {"channel": "GaN", "host": "La", "guest": "Sc", "share": 0.5, "nitrogen": 0}, "what": "one periodic stack of amorphous LaScO₃ and GaN(0001), with two interfaces", "formula": "Ga120La21Sc21H18N120O72", "method": "Quenched from the melt with the learned potential PET-MAD, and partly relaxed in r²SCAN with the channel's inner planes held. The barriers use this stack's line-up, HSE06 edges for the channel, and dielectric-dependent PBE0 edges for the vibrating glass. The channel is two mirrored halves, whose backs are capped with hydrogen and face each other across a gap.", "check_against_measurements": {"summary": "Barriers for holes were compared with 18 photoemission values from three groups, mostly of simple oxides on GaN. A change of insulator within one group's values was 0.63 eV off, against 1.03 eV for predicting no change, but among the metal oxides alone it was hardly better than predicting no change. Barriers for electrons failed the same check (1.6 eV off, no better than no change), and oxynitrides, the interface's own dipole and the other properties are unchecked.", "properties": {"barrier for holes": {"bar": "missed, with an error in a change of 0.63 eV, where 0.5 was allowed and predicting no change gives 1.03", "least_change_taken_as_resolved": "0.65 eV"}}, "failed": {"barrier for electrons": "an error in a change of 1.63 eV, against a bar of 0.50 and 1.60 for predicting no change"}}, "known_limit": "Against 12 measured cases on GaN and SiC, ten of this method's conduction edges were within about 0.8 eV, as often high as low. MgO's was about 3 eV too low, and that of an oxide of Al and Ti 1.5 eV too high. So a change in the barrier for electrons between insulators was no better than predicting none.", "caveats": ["By our own rule, a cell is partly crystallised if its cations' strongest Bragg peak is over half a perfect crystal's. Glassy ones have 0.15 to 0.4 of it, and some lie between.", "The hybrid's gaps of these glasses can miss those of real films by about 2 eV either way. Silica's is 9.9 eV against a measured 8.9 (Afanas'ev and Stesmans, 2000), and MgO's barriers on GaN are 2.3 eV for holes and 0.1 for electrons, against a measured 1.2 and 2.8 (Supardan and colleagues, 2019)."], "against_photoemission": "This very pair wasn't compared. In the check's La₂O₃ on GaN, the barrier for holes is 0.97 eV below one group's measured value. This design may miss by another amount.", "quench_ps": 13.8, "partly_crystallised": false, "strongest_bragg_peak_of_the_cations": 0.377, "barriers_ev": {"electrons": 1.608, "holes": 0.695}, "r2scan_gap_at_one_k_point_ev": 2.375, "largest_force_left_ev_angstrom": 0.439, "structure_from_learned_potential": {"lattice_angstrom": [[9.567, 5.524, 0.0], [-9.567, 5.524, 0.0], [0.0, 0.0, 48.87]], "sites_fractional": [["Ga", 0.0034, 0.4989, 0.5739], ["Ga", 0.157, 0.8282, 0.5748], ["Ga", 0.0034, 0.0011, 0.5639], ["Ga", 0.1659, 0.3313, 0.5769], ["Ga", 0.3364, 0.6795, 0.5729], ["Ga", 0.3403, 0.162, 0.5772], ["Ga", 0.4937, 0.4975, 0.5756], ["Ga", 0.6679, 0.8261, 0.5755], ["Ga", 0.5062, 0.001, 0.5745], ["Ga", 0.6742, 0.3323, 0.5745], ["Ga", 0.8238, 0.6555, 0.5751], ["Ga", 0.8359, 0.159, 0.5742], ["N", 0.1643, 0.6683, 0.5603], ["N", 0.3312, 0.9935, 0.5621], ["N", 0.1745, 0.168, 0.5619], ["N", 0.3286, 0.5024, 0.5621], ["N", 0.5094, 0.8373, 0.5606], ["N", 0.5021, 0.3315, 0.5628], ["N", 0.6615, 0.6597, 0.5609], ["N", 0.832, 0.9934, 0.5597], ["N", 0.6714, 0.1647, 0.5606], ["N", 0.8365, 0.499, 0.5606], ["N", 0.9922, 0.8271, 0.5607], ["N", 0.0014, 0.3288, 0.5613], ["Ga", 0.1662, 0.6665, 0.5208], ["Ga", 0.3333, 0.9991, 0.5218], ["Ga", 0.1716, 0.171, 0.5206], ["Ga", 0.3329, 0.5007, 0.5218], ["Ga", 0.5015, 0.8342, 0.521], ["Ga", 0.5009, 0.3336, 0.5221], ["Ga", 0.6658, 0.6657, 0.5214], ["Ga", 0.8299, 0.9991, 0.5197], ["Ga", 0.667, 0.1665, 0.5211], ["Ga", 0.8336, 0.4995, 0.5211], ["Ga", 0.9989, 0.8292, 0.52], ["Ga", 0.0005, 0.3329, 0.5215], ["N", 0.0, 0.5, 0.5079], ["N", 0.1667, 0.8333, 0.5079], ["N", 0.0, 0.0, 0.5079], ["N", 0.1667, 0.3333, 0.5079], ["N", 0.3333, 0.6667, 0.5079], ["N", 0.3333, 0.1667, 0.5079], ["N", 0.5, 0.5, 0.5079], ["N", 0.6667, 0.8333, 0.5079], ["N", 0.5, 0.0, 0.5079], ["N", 0.6667, 0.3333, 0.5079], ["N", 0.8333, 0.6667, 0.5079], ["N", 0.8333, 0.1667, 0.5079], ["Ga", 0.0, 0.5, 0.4678], ["Ga", 0.1667, 0.8333, 0.4678], ["Ga", 0.0, 0.0, 0.4678], ["Ga", 0.1667, 0.3333, 0.4678], ["Ga", 0.3333, 0.6667, 0.4678], ["Ga", 0.3333, 0.1667, 0.4678], ["Ga", 0.5, 0.5, 0.4678], ["Ga", 0.6667, 0.8333, 0.4678], ["Ga", 0.5, 0.0, 0.4678], ["Ga", 0.6667, 0.3333, 0.4678], ["Ga", 0.8333, 0.6667, 0.4678], ["Ga", 0.8333, 0.1667, 0.4678], ["N", 0.1667, 0.6667, 0.4547], ["N", 0.3333, 1.0, 0.4547], ["N", 0.1667, 0.1667, 0.4547], ["N", 0.3333, 0.5, 0.4547], ["N", 0.5, 0.8333, 0.4547], ["N", 0.5, 0.3333, 0.4547], ["N", 0.6667, 0.6667, 0.4547], ["N", 0.8333, 1.0, 0.4547], ["N", 0.6667, 0.1667, 0.4547], ["N", 0.8333, 0.5, 0.4547], ["N", 0.0, 0.8333, 0.4547], ["N", 1.0, 0.3333, 0.4547], ["Ga", 0.1667, 0.6667, 0.4147], ["Ga", 0.3333, 1.0, 0.4147], ["Ga", 0.1667, 0.1667, 0.4147], ["Ga", 0.3333, 0.5, 0.4147], ["Ga", 0.5, 0.8333, 0.4147], ["Ga", 0.5, 0.3333, 0.4147], ["Ga", 0.6667, 0.6667, 0.4147], ["Ga", 0.8333, 1.0, 0.4147], ["Ga", 0.6667, 0.1667, 0.4147], ["Ga", 0.8333, 0.5, 0.4147], ["Ga", 0.0, 0.8333, 0.4147], ["Ga", 1.0, 0.3333, 0.4147], ["N", 0.0, 0.5, 0.4016], ["N", 0.1667, 0.8333, 0.4016], ["N", 0.0, 0.0, 0.4016], ["N", 0.1667, 0.3333, 0.4016], ["N", 0.3333, 0.6667, 0.4016], ["N", 0.3333, 0.1667, 0.4016], ["N", 0.5, 0.5, 0.4016], ["N", 0.6667, 0.8333, 0.4016], ["N", 0.5, 0.0, 0.4016], ["N", 0.6667, 0.3333, 0.4016], ["N", 0.8333, 0.6667, 0.4016], ["N", 0.8333, 0.1667, 0.4016], ["Ga", 0.0, 0.5, 0.3615], ["Ga", 0.1667, 0.8333, 0.3615], ["Ga", 0.0, 0.0, 0.3615], ["Ga", 0.1667, 0.3333, 0.3615], ["Ga", 0.3333, 0.6667, 0.3615], ["Ga", 0.3333, 0.1667, 0.3615], ["Ga", 0.5, 0.5, 0.3615], ["Ga", 0.6667, 0.8333, 0.3615], ["Ga", 0.5, 0.0, 0.3615], ["Ga", 0.6667, 0.3333, 0.3615], ["Ga", 0.8333, 0.6667, 0.3615], ["Ga", 0.8333, 0.1667, 0.3615], ["N", 0.1667, 0.6667, 0.3485], ["N", 0.3333, 1.0, 0.3485], ["N", 0.1667, 0.1667, 0.3485], ["N", 0.3333, 0.5, 0.3485], ["N", 0.5, 0.8333, 0.3485], ["N", 0.5, 0.3333, 0.3485], ["N", 0.6667, 0.6667, 0.3485], ["N", 0.8333, 1.0, 0.3485], ["N", 0.6667, 0.1667, 0.3485], ["N", 0.8333, 0.5, 0.3485], ["N", 0.0, 0.8333, 0.3485], ["N", 1.0, 0.3333, 0.3485], ["H", 0.3333, 1.0, 0.3276], ["H", 0.1667, 0.1667, 0.3276], ["H", 0.3333, 0.5, 0.3276], ["H", 0.5, 0.8333, 0.3276], ["H", 0.6667, 0.6667, 0.3276], ["H", 0.6667, 0.1667, 0.3276], ["H", 0.8333, 0.5, 0.3276], ["H", 0.0, 0.8333, 0.3276], ["H", 1.0, 0.3333, 0.3276], ["Ga", 0.0043, 0.4963, 0.9974], ["Ga", 0.1639, 0.828, 0.9994], ["Ga", 0.989, 0.9929, 0.0017], ["Ga", 0.1631, 0.3287, 0.0011], ["Ga", 0.3333, 0.6568, 0.9974], ["Ga", 0.3375, 0.174, 0.0], ["Ga", 0.5084, 0.5043, 0.9987], ["Ga", 0.6653, 0.835, 0.0081], ["Ga", 0.4918, 0.9961, 0.9984], ["Ga", 0.6697, 0.34, 0.9977], ["Ga", 0.8365, 0.6691, 0.0087], ["Ga", 0.8284, 0.1661, 0.9983], ["N", 0.169, 0.6629, 0.0119], ["N", 0.3284, 0.9993, 0.0124], ["N", 0.161, 0.1598, 0.0131], ["N", 0.3362, 0.4956, 0.0129], ["N", 0.495, 0.8295, 0.0125], ["N", 0.5061, 0.3386, 0.0131], ["N", 0.6697, 0.6702, 0.015], ["N", 0.8291, 0.0036, 0.0147], ["N", 0.6611, 0.1662, 0.0113], ["N", 0.839, 0.5021, 0.0127], ["N", 0.0033, 0.8338, 0.0151], ["N", 0.9949, 0.3297, 0.0131], ["Ga", 0.1667, 0.6656, 0.0522], ["Ga", 0.3326, 0.0003, 0.0525], ["Ga", 0.1669, 0.1665, 0.0531], ["Ga", 0.3338, 0.4998, 0.0526], ["Ga", 0.4963, 0.8329, 0.0535], ["Ga", 0.5011, 0.3339, 0.0528], ["Ga", 0.6649, 0.665, 0.0554], ["Ga", 0.8348, 0.003, 0.0545], ["Ga", 0.6658, 0.1665, 0.0519], ["Ga", 0.8341, 0.497, 0.0535], ["Ga", 0.0031, 0.8354, 0.0547], ["Ga", 0.9993, 0.333, 0.0528], ["N", 0.0, 0.5, 0.0662], ["N", 0.1667, 0.8333, 0.0662], ["N", 0.0, 0.0, 0.0662], ["N", 0.1667, 0.3333, 0.0662], ["N", 0.3333, 0.6667, 0.0662], ["N", 0.3333, 0.1667, 0.0662], ["N", 0.5, 0.5, 0.0662], ["N", 0.6667, 0.8333, 0.0662], ["N", 0.5, 0.0, 0.0662], ["N", 0.6667, 0.3333, 0.0662], ["N", 0.8333, 0.6667, 0.0662], ["N", 0.8333, 0.1667, 0.0662], ["Ga", 0.0, 0.5, 0.1063], ["Ga", 0.1667, 0.8333, 0.1063], ["Ga", 0.0, 0.0, 0.1063], ["Ga", 0.1667, 0.3333, 0.1063], ["Ga", 0.3333, 0.6667, 0.1063], ["Ga", 0.3333, 0.1667, 0.1063], ["Ga", 0.5, 0.5, 0.1063], ["Ga", 0.6667, 0.8333, 0.1063], ["Ga", 0.5, 0.0, 0.1063], ["Ga", 0.6667, 0.3333, 0.1063], ["Ga", 0.8333, 0.6667, 0.1063], ["Ga", 0.8333, 0.1667, 0.1063], ["N", 0.1667, 0.6667, 0.1194], ["N", 0.3333, 1.0, 0.1194], ["N", 0.1667, 0.1667, 0.1194], ["N", 0.3333, 0.5, 0.1194], ["N", 0.5, 0.8333, 0.1194], ["N", 0.5, 0.3333, 0.1194], ["N", 0.6667, 0.6667, 0.1194], ["N", 0.8333, 1.0, 0.1194], ["N", 0.6667, 0.1667, 0.1194], ["N", 0.8333, 0.5, 0.1194], ["N", 0.0, 0.8333, 0.1194], ["N", 1.0, 0.3333, 0.1194], ["Ga", 0.1667, 0.6667, 0.1594], ["Ga", 0.3333, 1.0, 0.1594], ["Ga", 0.1667, 0.1667, 0.1594], ["Ga", 0.3333, 0.5, 0.1594], ["Ga", 0.5, 0.8333, 0.1594], ["Ga", 0.5, 0.3333, 0.1594], ["Ga", 0.6667, 0.6667, 0.1594], ["Ga", 0.8333, 1.0, 0.1594], ["Ga", 0.6667, 0.1667, 0.1594], ["Ga", 0.8333, 0.5, 0.1594], ["Ga", 0.0, 0.8333, 0.1594], ["Ga", 1.0, 0.3333, 0.1594], ["N", 0.0, 0.5, 0.1725], ["N", 0.1667, 0.8333, 0.1725], ["N", 0.0, 0.0, 0.1725], ["N", 0.1667, 0.3333, 0.1725], ["N", 0.3333, 0.6667, 0.1725], ["N", 0.3333, 0.1667, 0.1725], ["N", 0.5, 0.5, 0.1725], ["N", 0.6667, 0.8333, 0.1725], ["N", 0.5, 0.0, 0.1725], ["N", 0.6667, 0.3333, 0.1725], ["N", 0.8333, 0.6667, 0.1725], ["N", 0.8333, 0.1667, 0.1725], ["Ga", 0.0, 0.5, 0.2126], ["Ga", 0.1667, 0.8333, 0.2126], ["Ga", 0.0, 0.0, 0.2126], ["Ga", 0.1667, 0.3333, 0.2126], ["Ga", 0.3333, 0.6667, 0.2126], ["Ga", 0.3333, 0.1667, 0.2126], ["Ga", 0.5, 0.5, 0.2126], ["Ga", 0.6667, 0.8333, 0.2126], ["Ga", 0.5, 0.0, 0.2126], ["Ga", 0.6667, 0.3333, 0.2126], ["Ga", 0.8333, 0.6667, 0.2126], ["Ga", 0.8333, 0.1667, 0.2126], ["N", 0.1667, 0.6667, 0.2257], ["N", 0.3333, 1.0, 0.2257], ["N", 0.1667, 0.1667, 0.2257], ["N", 0.3333, 0.5, 0.2257], ["N", 0.5, 0.8333, 0.2257], ["N", 0.5, 0.3333, 0.2257], ["N", 0.6667, 0.6667, 0.2257], ["N", 0.8333, 1.0, 0.2257], ["N", 0.6667, 0.1667, 0.2257], ["N", 0.8333, 0.5, 0.2257], ["N", 0.0, 0.8333, 0.2257], ["N", 1.0, 0.3333, 0.2257], ["H", 0.3333, 1.0, 0.2465], ["H", 0.1667, 0.1667, 0.2465], ["H", 0.3333, 0.5, 0.2465], ["H", 0.5, 0.8333, 0.2465], ["H", 0.6667, 0.6667, 0.2465], ["H", 0.6667, 0.1667, 0.2465], ["H", 0.8333, 0.5, 0.2465], ["H", 0.0, 0.8333, 0.2465], ["H", 1.0, 0.3333, 0.2465], ["O", 0.704, 0.3741, 0.961], ["O", 0.8819, 0.8113, 0.8352], ["Sc", 0.1434, 0.6599, 0.8063], ["La", 0.9774, 0.6278, 0.6458], ["O", 0.2368, 0.738, 0.6588], ["O", 0.353, 0.1441, 0.6146], ["Sc", 0.1056, 0.5131, 0.6949], ["Sc", 0.6168, 0.6259, 0.7538], ["La", 0.1478, 0.028, 0.9432], ["La", 0.2764, 0.5475, 0.6356], ["La", 0.8891, 0.5851, 0.9364], ["O", 0.9227, 0.8029, 0.9158], ["Sc", 0.5607, 0.2041, 0.6389], ["O", 0.5011, 0.5699, 0.7903], ["O", 0.9675, 0.7803, 0.743], ["O", 0.4629, 0.9716, 0.9613], ["O", 0.9305, 0.93, 0.967], ["O", 0.1389, 0.3906, 0.9055], ["O", 0.3391, 0.6406, 0.9602], ["O", 0.8175, 0.1501, 0.9606], ["O", 0.0425, 0.2508, 0.851], ["La", 0.3539, 0.4232, 0.939], ["O", 0.9263, 0.6219, 0.7975], ["O", 0.7423, 0.828, 0.7756], ["La", 0.6219, 0.9337, 0.6461], ["La", 0.2417, 0.5226, 0.7556], ["La", 0.5702, 0.7891, 0.8087], ["O", 0.6322, 0.9885, 0.9059], ["O", 0.4964, 0.1765, 0.7971], ["O", 0.2967, 0.9307, 0.7261], ["O", 0.6463, 0.4586, 0.83], ["O", 0.1221, 0.8345, 0.6126], ["O", 0.3415, 0.2066, 0.9632], ["La", 0.8657, 0.4713, 0.7595], ["Sc", 0.6442, 0.3431, 0.8646], ["La", 0.3913, 0.9625, 0.7713], ["O", 0.7119, 0.3252, 0.6111], ["O", 0.8237, 0.9732, 0.6654], ["O", 0.5526, 0.2667, 0.9009], ["Sc", 0.8656, 0.3005, 0.6287], ["Sc", 0.0958, 0.2009, 0.8888], ["La", 0.8882, 0.849, 0.7018], ["O", 0.432, 0.55, 0.7352], ["O", 0.5522, 0.549, 0.9629], ["O", 0.5307, 0.8736, 0.6933], ["O", 0.9942, 0.0968, 0.8004], ["O", 0.2101, 0.409, 0.6778], ["O", 0.9258, 0.0629, 0.7238], ["Sc", 0.8469, 0.6103, 0.8349], ["Sc", 0.7516, 0.1031, 0.8762], ["O", 0.5146, 0.0201, 0.6121], ["O", 0.858, 0.1353, 0.611], ["Sc", 0.3024, 0.1095, 0.8242], ["O", 0.8454, 0.7319, 0.6607], ["O", 0.4071, 0.0225, 0.6613], ["O", 0.6104, 0.9971, 0.7844], ["O", 0.4718, 0.5046, 0.6127], ["Sc", 0.1218, 0.7483, 0.7297], ["Sc", 0.9948, 0.3031, 0.939], ["O", 0.1312, 0.8067, 0.9619], ["La", 0.9766, 0.1931, 0.6837], ["O", 0.653, 0.4685, 0.7641], ["O", 0.1647, 0.0616, 0.8586], ["O", 0.8111, 0.646, 0.6123], ["Sc", 0.3555, 0.1358, 0.887], ["Sc", 0.1333, 0.2949, 0.815], ["La", 0.0053, 0.4548, 0.8743], ["O", 0.3428, 0.7399, 0.6087], ["O", 0.1536, 0.3244, 0.9639], ["O", 0.9997, 0.4809, 0.9596], ["O", 0.6746, 0.7246, 0.7172], ["Sc", 0.4855, 0.676, 0.7006], ["Sc", 0.6305, 0.5802, 0.6392], ["Sc", 0.3139, 0.8992, 0.6281], ["O", 0.6972, 0.8282, 0.6127], ["O", 0.2713, 0.2292, 0.907], ["O", 0.7138, 0.1767, 0.6556], ["La", 0.2904, 0.7783, 0.9342], ["O", 0.0283, 0.3952, 0.7293], ["O", 0.8487, 0.2763, 0.9055], ["O", 0.7253, 0.0069, 0.8359], ["O", 0.8233, 0.5294, 0.8741], ["O", 0.3089, 0.2834, 0.8097], ["O", 0.5542, 0.3783, 0.6529], ["O", 0.1226, 0.651, 0.7638], ["O", 0.4535, 0.169, 0.8512], ["La", 0.627, 0.1692, 0.9357], ["O", 0.5085, 0.6439, 0.6612], ["O", 0.011, 0.6345, 0.6986], ["O", 0.1773, 0.3222, 0.6143], ["O", 0.0735, 0.6428, 0.9068], ["O", 0.8821, 0.0209, 0.8803], ["La", 0.9741, 0.8566, 0.7856], ["O", 0.2575, 0.9533, 0.9066], ["Sc", 0.9118, 0.0127, 0.8404], ["La", 0.0521, 0.8177, 0.8786], ["La", 0.7999, 0.9253, 0.9278], ["O", 0.2071, 0.9308, 0.801], ["O", 0.0953, 0.0837, 0.6637], ["La", 0.303, 0.2664, 0.6475], ["Sc", 0.6726, 0.1662, 0.8114], ["O", 0.753, 0.2588, 0.8498], ["O", 0.9791, 0.4137, 0.6623], ["O", 0.0055, 0.1227, 0.9254], ["O", 0.8147, 0.2733, 0.7837], ["O", 0.0652, 0.6572, 0.8445], ["O", 0.1395, 0.4694, 0.8034], ["La", 0.9285, 0.9212, 0.6299], ["La", 0.8355, 0.08, 0.763], ["O", 0.3535, 0.7644, 0.7984], ["Sc", 0.3576, 0.8756, 0.6905], ["Sc", 0.5223, 0.3978, 0.7976], ["O", 0.2769, 0.6697, 0.7152], ["O", 0.0193, 0.4959, 0.6112]]}, "structure_after_r2scan": {"lattice_angstrom": [[9.567, 5.524, 0.0], [-9.567, 5.524, 0.0], [0.0, 0.0, 48.87]], "sites_fractional": [["Ga", 0.0045, 0.5036, 0.5729], ["Ga", 0.1592, 0.8319, 0.5745], ["Ga", 0.0034, 0.0012, 0.564], ["Ga", 0.1674, 0.3368, 0.5765], ["Ga", 0.3381, 0.6851, 0.5732], ["Ga", 0.339, 0.1641, 0.577], ["Ga", 0.4944, 0.5011, 0.5756], ["Ga", 0.6707, 0.8292, 0.5758], ["Ga", 0.5081, 0.005, 0.5752], ["Ga", 0.677, 0.3359, 0.5749], ["Ga", 0.8246, 0.6579, 0.5741], ["Ga", 0.836, 0.1617, 0.5738], ["N", 0.1669, 0.6728, 0.5599], ["N", 0.3335, 0.9971, 0.5621], ["N", 0.1736, 0.1703, 0.5619], ["N", 0.3302, 0.5072, 0.5618], ["N", 0.5121, 0.8416, 0.561], ["N", 0.5032, 0.3342, 0.5632], ["N", 0.662, 0.6626, 0.5607], ["N", 0.8332, 0.996, 0.5597], ["N", 0.6722, 0.1677, 0.5606], ["N", 0.8371, 0.5009, 0.5599], ["N", 0.9935, 0.8284, 0.5601], ["N", 0.0014, 0.332, 0.5611], ["Ga", 0.1667, 0.6672, 0.5207], ["Ga", 0.3338, 0.9997, 0.522], ["Ga", 0.1716, 0.1712, 0.5207], ["Ga", 0.3331, 0.5015, 0.5219], ["Ga", 0.5021, 0.835, 0.5214], ["Ga", 0.5013, 0.3341, 0.5224], ["Ga", 0.6655, 0.6661, 0.5214], ["Ga", 0.8298, 0.9992, 0.5199], ["Ga", 0.667, 0.1668, 0.5213], ["Ga", 0.8335, 0.4995, 0.5208], ["Ga", 0.999, 0.8292, 0.52], ["Ga", 0.0004, 0.3333, 0.5215], ["N", 0.0, 0.5, 0.5079], ["N", 0.1667, 0.8333, 0.5079], ["N", 0.0, 0.0, 0.5079], ["N", 0.1667, 0.3333, 0.5079], ["N", 0.3333, 0.6667, 0.5079], ["N", 0.3333, 0.1667, 0.5079], ["N", 0.5, 0.5, 0.5079], ["N", 0.6667, 0.8333, 0.5079], ["N", 0.5, 0.0, 0.5079], ["N", 0.6667, 0.3333, 0.5079], ["N", 0.8333, 0.6667, 0.5079], ["N", 0.8333, 0.1667, 0.5079], ["Ga", 0.0, 0.5, 0.4678], ["Ga", 0.1667, 0.8333, 0.4678], ["Ga", 0.0, 0.0, 0.4678], ["Ga", 0.1667, 0.3333, 0.4678], ["Ga", 0.3333, 0.6667, 0.4678], ["Ga", 0.3333, 0.1667, 0.4678], ["Ga", 0.5, 0.5, 0.4678], ["Ga", 0.6667, 0.8333, 0.4678], ["Ga", 0.5, 0.0, 0.4678], ["Ga", 0.6667, 0.3333, 0.4678], ["Ga", 0.8333, 0.6667, 0.4678], ["Ga", 0.8333, 0.1667, 0.4678], ["N", 0.1667, 0.6667, 0.4547], ["N", 0.3333, 1.0, 0.4547], ["N", 0.1667, 0.1667, 0.4547], ["N", 0.3333, 0.5, 0.4547], ["N", 0.5, 0.8333, 0.4547], ["N", 0.5, 0.3333, 0.4547], ["N", 0.6667, 0.6667, 0.4547], ["N", 0.8333, 1.0, 0.4547], ["N", 0.6667, 0.1667, 0.4547], ["N", 0.8333, 0.5, 0.4547], ["N", 0.0, 0.8333, 0.4547], ["N", 1.0, 0.3333, 0.4547], ["Ga", 0.1667, 0.6667, 0.4147], ["Ga", 0.3333, 1.0, 0.4147], ["Ga", 0.1667, 0.1667, 0.4147], ["Ga", 0.3333, 0.5, 0.4147], ["Ga", 0.5, 0.8333, 0.4147], ["Ga", 0.5, 0.3333, 0.4147], ["Ga", 0.6667, 0.6667, 0.4147], ["Ga", 0.8333, 1.0, 0.4147], ["Ga", 0.6667, 0.1667, 0.4147], ["Ga", 0.8333, 0.5, 0.4147], ["Ga", 0.0, 0.8333, 0.4147], ["Ga", 1.0, 0.3333, 0.4147], ["N", 0.0, 0.5, 0.4016], ["N", 0.1667, 0.8333, 0.4016], ["N", 0.0, 0.0, 0.4016], ["N", 0.1667, 0.3333, 0.4016], ["N", 0.3333, 0.6667, 0.4016], ["N", 0.3333, 0.1667, 0.4016], ["N", 0.5, 0.5, 0.4016], ["N", 0.6667, 0.8333, 0.4016], ["N", 0.5, 0.0, 0.4016], ["N", 0.6667, 0.3333, 0.4016], ["N", 0.8333, 0.6667, 0.4016], ["N", 0.8333, 0.1667, 0.4016], ["Ga", 0.0, 0.5, 0.3615], ["Ga", 0.1667, 0.8333, 0.3615], ["Ga", 0.0, 0.0, 0.3615], ["Ga", 0.1667, 0.3333, 0.3615], ["Ga", 0.3333, 0.6667, 0.3615], ["Ga", 0.3333, 0.1667, 0.3615], ["Ga", 0.5, 0.5, 0.3615], ["Ga", 0.6667, 0.8333, 0.3615], ["Ga", 0.5, 0.0, 0.3615], ["Ga", 0.6667, 0.3333, 0.3615], ["Ga", 0.8333, 0.6667, 0.3615], ["Ga", 0.8333, 0.1667, 0.3615], ["N", 0.1667, 0.6667, 0.3485], ["N", 0.3333, 1.0, 0.3485], ["N", 0.1667, 0.1667, 0.3485], ["N", 0.3333, 0.5, 0.3485], ["N", 0.5, 0.8333, 0.3485], ["N", 0.5, 0.3333, 0.3485], ["N", 0.6667, 0.6667, 0.3485], ["N", 0.8333, 1.0, 0.3485], ["N", 0.6667, 0.1667, 0.3485], ["N", 0.8333, 0.5, 0.3485], ["N", 0.0, 0.8333, 0.3485], ["N", 1.0, 0.3333, 0.3485], ["H", 0.3333, 1.0, 0.3276], ["H", 0.1667, 0.1667, 0.3276], ["H", 0.3333, 0.5, 0.3276], ["H", 0.5, 0.8333, 0.3276], ["H", 0.6667, 0.6667, 0.3276], ["H", 0.6667, 0.1667, 0.3276], ["H", 0.8333, 0.5, 0.3276], ["H", 0.0, 0.8333, 0.3276], ["H", 1.0, 0.3333, 0.3276], ["Ga", 0.0031, 0.4992, 0.997], ["Ga", 0.1654, 0.8311, 0.0002], ["Ga", 0.9884, 0.9928, 0.0013], ["Ga", 0.1616, 0.3288, 0.0012], ["Ga", 0.3341, 0.6567, 0.9973], ["Ga", 0.3347, 0.172, 0.9996], ["Ga", 0.5066, 0.5019, 0.9985], ["Ga", 0.6663, 0.8349, 0.007], ["Ga", 0.4904, 0.9937, 0.9982], ["Ga", 0.6667, 0.336, 0.9977], ["Ga", 0.8366, 0.6704, 0.0068], ["Ga", 0.8272, 0.1651, 0.998], ["N", 0.1697, 0.6641, 0.0119], ["N", 0.3299, 0.0009, 0.0129], ["N", 0.1599, 0.1599, 0.0132], ["N", 0.3355, 0.495, 0.0129], ["N", 0.4957, 0.8286, 0.0126], ["N", 0.5036, 0.3361, 0.0131], ["N", 0.6688, 0.669, 0.0144], ["N", 0.8292, 0.0035, 0.0146], ["N", 0.6601, 0.164, 0.0115], ["N", 0.8364, 0.5018, 0.0123], ["N", 0.0023, 0.8338, 0.0151], ["N", 0.9937, 0.3311, 0.0128], ["Ga", 0.1669, 0.6656, 0.052], ["Ga", 0.3331, 0.0008, 0.0526], ["Ga", 0.1666, 0.1663, 0.0529], ["Ga", 0.3337, 0.4996, 0.0525], ["Ga", 0.4967, 0.8328, 0.0532], ["Ga", 0.5007, 0.3334, 0.0526], ["Ga", 0.6652, 0.6651, 0.0547], ["Ga", 0.8345, 0.0029, 0.0542], ["Ga", 0.6655, 0.1661, 0.0518], ["Ga", 0.834, 0.4977, 0.053], ["Ga", 0.0024, 0.8349, 0.0545], ["Ga", 0.9988, 0.3331, 0.0525], ["N", 0.0, 0.5, 0.0662], ["N", 0.1667, 0.8333, 0.0662], ["N", 0.0, 0.0, 0.0662], ["N", 0.1667, 0.3333, 0.0662], ["N", 0.3333, 0.6667, 0.0662], ["N", 0.3333, 0.1667, 0.0662], ["N", 0.5, 0.5, 0.0662], ["N", 0.6667, 0.8333, 0.0662], ["N", 0.5, 0.0, 0.0662], ["N", 0.6667, 0.3333, 0.0662], ["N", 0.8333, 0.6667, 0.0662], ["N", 0.8333, 0.1667, 0.0662], ["Ga", 0.0, 0.5, 0.1063], ["Ga", 0.1667, 0.8333, 0.1063], ["Ga", 0.0, 0.0, 0.1063], ["Ga", 0.1667, 0.3333, 0.1063], ["Ga", 0.3333, 0.6667, 0.1063], ["Ga", 0.3333, 0.1667, 0.1063], ["Ga", 0.5, 0.5, 0.1063], ["Ga", 0.6667, 0.8333, 0.1063], ["Ga", 0.5, 0.0, 0.1063], ["Ga", 0.6667, 0.3333, 0.1063], ["Ga", 0.8333, 0.6667, 0.1063], ["Ga", 0.8333, 0.1667, 0.1063], ["N", 0.1667, 0.6667, 0.1194], ["N", 0.3333, 1.0, 0.1194], ["N", 0.1667, 0.1667, 0.1194], ["N", 0.3333, 0.5, 0.1194], ["N", 0.5, 0.8333, 0.1194], ["N", 0.5, 0.3333, 0.1194], ["N", 0.6667, 0.6667, 0.1194], ["N", 0.8333, 1.0, 0.1194], ["N", 0.6667, 0.1667, 0.1194], ["N", 0.8333, 0.5, 0.1194], ["N", 0.0, 0.8333, 0.1194], ["N", 1.0, 0.3333, 0.1194], ["Ga", 0.1667, 0.6667, 0.1594], ["Ga", 0.3333, 1.0, 0.1594], ["Ga", 0.1667, 0.1667, 0.1594], ["Ga", 0.3333, 0.5, 0.1594], ["Ga", 0.5, 0.8333, 0.1594], ["Ga", 0.5, 0.3333, 0.1594], ["Ga", 0.6667, 0.6667, 0.1594], ["Ga", 0.8333, 1.0, 0.1594], ["Ga", 0.6667, 0.1667, 0.1594], ["Ga", 0.8333, 0.5, 0.1594], ["Ga", 0.0, 0.8333, 0.1594], ["Ga", 1.0, 0.3333, 0.1594], ["N", 0.0, 0.5, 0.1725], ["N", 0.1667, 0.8333, 0.1725], ["N", 0.0, 0.0, 0.1725], ["N", 0.1667, 0.3333, 0.1725], ["N", 0.3333, 0.6667, 0.1725], ["N", 0.3333, 0.1667, 0.1725], ["N", 0.5, 0.5, 0.1725], ["N", 0.6667, 0.8333, 0.1725], ["N", 0.5, 0.0, 0.1725], ["N", 0.6667, 0.3333, 0.1725], ["N", 0.8333, 0.6667, 0.1725], ["N", 0.8333, 0.1667, 0.1725], ["Ga", 0.0, 0.5, 0.2126], ["Ga", 0.1667, 0.8333, 0.2126], ["Ga", 0.0, 0.0, 0.2126], ["Ga", 0.1667, 0.3333, 0.2126], ["Ga", 0.3333, 0.6667, 0.2126], ["Ga", 0.3333, 0.1667, 0.2126], ["Ga", 0.5, 0.5, 0.2126], ["Ga", 0.6667, 0.8333, 0.2126], ["Ga", 0.5, 0.0, 0.2126], ["Ga", 0.6667, 0.3333, 0.2126], ["Ga", 0.8333, 0.6667, 0.2126], ["Ga", 0.8333, 0.1667, 0.2126], ["N", 0.1667, 0.6667, 0.2257], ["N", 0.3333, 1.0, 0.2257], ["N", 0.1667, 0.1667, 0.2257], ["N", 0.3333, 0.5, 0.2257], ["N", 0.5, 0.8333, 0.2257], ["N", 0.5, 0.3333, 0.2257], ["N", 0.6667, 0.6667, 0.2257], ["N", 0.8333, 1.0, 0.2257], ["N", 0.6667, 0.1667, 0.2257], ["N", 0.8333, 0.5, 0.2257], ["N", 0.0, 0.8333, 0.2257], ["N", 1.0, 0.3333, 0.2257], ["H", 0.3333, 1.0, 0.2465], ["H", 0.1667, 0.1667, 0.2465], ["H", 0.3333, 0.5, 0.2465], ["H", 0.5, 0.8333, 0.2465], ["H", 0.6667, 0.6667, 0.2465], ["H", 0.6667, 0.1667, 0.2465], ["H", 0.8333, 0.5, 0.2465], ["H", 0.0, 0.8333, 0.2465], ["H", 1.0, 0.3333, 0.2465], ["O", 0.6922, 0.3569, 0.9609], ["O", 0.8814, 0.7911, 0.8361], ["Sc", 0.1121, 0.6354, 0.8034], ["La", 0.9741, 0.6507, 0.6423], ["O", 0.2342, 0.7601, 0.6589], ["O", 0.3412, 0.1447, 0.6147], ["Sc", 0.1108, 0.555, 0.6911], ["Sc", 0.6093, 0.6388, 0.7526], ["La", 0.1404, 0.0189, 0.9416], ["La", 0.2701, 0.5626, 0.6354], ["La", 0.8514, 0.5357, 0.9304], ["O", 0.9076, 0.7934, 0.9136], ["Sc", 0.5821, 0.2242, 0.6411], ["O", 0.5237, 0.579, 0.7946], ["O", 0.9253, 0.7589, 0.7421], ["O", 0.4574, 0.9624, 0.9616], ["O", 0.9247, 0.9259, 0.9671], ["O", 0.1328, 0.3896, 0.9066], ["O", 0.34, 0.638, 0.9602], ["O", 0.8141, 0.1459, 0.9604], ["O", 0.0605, 0.2827, 0.8521], ["La", 0.3456, 0.4136, 0.9389], ["O", 0.904, 0.6138, 0.795], ["O", 0.7229, 0.837, 0.7729], ["La", 0.6142, 0.9333, 0.6468], ["La", 0.2066, 0.52, 0.7509], ["La", 0.5418, 0.7849, 0.8072], ["O", 0.6289, 0.977, 0.9051], ["O", 0.4572, 0.1752, 0.7919], ["O", 0.2738, 0.9499, 0.7256], ["O", 0.6496, 0.4024, 0.8231], ["O", 0.1241, 0.8476, 0.6118], ["O", 0.3308, 0.198, 0.9628], ["La", 0.8409, 0.4813, 0.7524], ["Sc", 0.6321, 0.3159, 0.8634], ["La", 0.3634, 0.9522, 0.7705], ["O", 0.7238, 0.3282, 0.6107], ["O", 0.8217, 0.9927, 0.6671], ["O", 0.5369, 0.2377, 0.8989], ["Sc", 0.8842, 0.3141, 0.6276], ["Sc", 0.0942, 0.2047, 0.8881], ["La", 0.8597, 0.8465, 0.7007], ["O", 0.4261, 0.6024, 0.7403], ["O", 0.546, 0.5347, 0.9624], ["O", 0.5155, 0.875, 0.6927], ["O", 0.9747, 0.0883, 0.8033], ["O", 0.2711, 0.5085, 0.6832], ["O", 0.9015, 0.0673, 0.7261], ["Sc", 0.8313, 0.5864, 0.8328], ["Sc", 0.7162, 0.0532, 0.8698], ["O", 0.52, 0.034, 0.6126], ["O", 0.8626, 0.1394, 0.6106], ["Sc", 0.2831, 0.1118, 0.8213], ["O", 0.8604, 0.7718, 0.6563], ["O", 0.4195, 0.0444, 0.6615], ["O", 0.5901, 0.0124, 0.789], ["O", 0.4704, 0.5137, 0.6124], ["Sc", 0.1034, 0.7625, 0.7278], ["Sc", 0.9902, 0.3072, 0.9395], ["O", 0.1376, 0.8199, 0.9631], ["La", 0.9532, 0.2111, 0.6872], ["O", 0.6259, 0.4646, 0.7595], ["O", 0.1427, 0.0541, 0.8568], ["O", 0.8006, 0.6292, 0.6105], ["Sc", 0.3395, 0.1211, 0.8844], ["Sc", 0.1189, 0.2923, 0.8145], ["La", 0.9939, 0.4395, 0.874], ["O", 0.3436, 0.7546, 0.6084], ["O", 0.1491, 0.3258, 0.9643], ["O", 0.0009, 0.4907, 0.9594], ["O", 0.6494, 0.691, 0.7125], ["Sc", 0.4621, 0.6717, 0.6981], ["Sc", 0.6441, 0.6209, 0.6359], ["Sc", 0.3181, 0.9228, 0.6282], ["O", 0.7029, 0.8298, 0.6129], ["O", 0.2703, 0.2273, 0.9048], ["O", 0.7392, 0.2031, 0.6573], ["La", 0.2629, 0.7579, 0.9354], ["O", 0.008, 0.4112, 0.722], ["O", 0.8471, 0.3234, 0.9122], ["O", 0.7052, 0.9319, 0.8393], ["O", 0.7964, 0.5086, 0.8731], ["O", 0.2973, 0.2917, 0.8091], ["O", 0.5674, 0.3956, 0.6515], ["O", 0.0994, 0.6557, 0.7617], ["O", 0.4364, 0.1554, 0.848], ["La", 0.6149, 0.1508, 0.9348], ["O", 0.5246, 0.6819, 0.6578], ["O", 0.9985, 0.6596, 0.6948], ["O", 0.1765, 0.3325, 0.6138], ["O", 0.0645, 0.6339, 0.9046], ["O", 0.8854, 0.0402, 0.879], ["La", 0.9484, 0.8445, 0.7845], ["O", 0.2466, 0.9425, 0.9052], ["Sc", 0.9129, 0.9857, 0.8413], ["La", 0.0387, 0.7987, 0.8775], ["La", 0.7993, 0.9275, 0.9272], ["O", 0.1824, 0.9387, 0.7978], ["O", 0.1011, 0.1421, 0.6638], ["La", 0.3262, 0.2957, 0.6452], ["Sc", 0.6422, 0.2029, 0.8069], ["O", 0.7306, 0.2202, 0.8484], ["O", 0.013, 0.4302, 0.6593], ["O", 0.005, 0.1251, 0.9252], ["O", 0.7847, 0.284, 0.778], ["O", 0.0359, 0.6267, 0.8422], ["O", 0.1125, 0.4519, 0.7976], ["La", 0.9523, 0.9851, 0.6315], ["La", 0.8144, 0.083, 0.7659], ["O", 0.3206, 0.7563, 0.7986], ["Sc", 0.3509, 0.8952, 0.6912], ["Sc", 0.509, 0.3943, 0.7943], ["O", 0.2543, 0.7023, 0.7165], ["O", 0.0258, 0.5105, 0.6099]]}, "definitions": "The barrier for holes is the channel's valence edge less the insulator's, and that for electrons is the insulator's conduction edge less the channel's. By our own rule, the glass's valence edge passes over one filled level for every 20 anions, which in oxides usually puts it 0.2 to 0.7 eV under the highest, and with nitrogen can put it further. Its conduction edge passes over up to as many empty levels that are spread over fewer than ten atoms.", "run_times": ["r²SCAN and HSE06 on the channel's crystal (4 atoms): 11 s on 16 vCPUs (Intel Xeon).", "melt, quench and vibrations of the glass with PET-MAD, 6 runs (100 atoms): 2,043 to 2,118 s each on 4 vCPUs (AMD EPYC).", "r²SCAN relaxation of the glass in the DFT code, 6 runs (100 atoms): 109 to 695 s each on 16 vCPUs (AMD EPYC, Intel Xeon).", "levels of the glass in the DFT code, once with HSE06 and twice with dielectric-dependent PBE0, 6 runs (100 atoms): 292 to 590 s each on 16 vCPUs (AMD EPYC, Intel Xeon).", "melt and quench of the insulator on the channel with PET-MAD, 10 runs (282 atoms): 1,268 to 2,805 s each on 16 vCPUs (AMD EPYC).", "r²SCAN relaxation of the stack in the DFT code, 10 runs (372 atoms): 498 to 1,665 s each on 16 vCPUs (Intel Xeon)."]}